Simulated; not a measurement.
{"what": "The least recoil energy that knocks S off a surface, as in sputtering and in the ion step of plasma atomic layer etching", "surface": "a monolayer of WS₂", "kick": "It's given to the S atom, 25° from the outward normal, towards one azimuth that was drawn at random from those with no atom straight ahead.", "series": "Other records change the material, its ending, the modifier, its coverage, the kicked atoms or the angle.", "method": "Born–Oppenheimer molecular dynamics in plane-wave PAW DFT, with r²SCAN in VASP, a cutoff of 400 eV and no dipole correction. It has Γ alone, Gaussian smearing of 0.08 eV, whose free energy it follows, and the PAW files S and W.", "search": "The kicked atoms are given one common velocity, and the rest start still, at 0 K. Velocity Verlet moves them on VASP's forces, with no thermostat and a time step that keeps each move under about 0.1 Å. As bonds stretch, the electrons are solved again from spin-polarised starts, and a lower state is taken. A trial near the threshold then goes back to about where that state became the lower. The energy that it still gains is added to the outward motion of the kicked atoms and their ligands. A trial ends once the leading atom has turned back, or has come clear, with whatever it carries, by 2.5 Å more than the covalent radii's sum and at least 4 Å, or by 0.8 Å less once it's over the whole slab and pulled by under 0.2 eV/Å. One that does neither in 1.6 ps or 700 steps, or that nears the slab's next image, counts as not leaving. One that is clear counts as leaving if it has energy to spare. That is its kinetic energy along the normal, less the binding that remains and the numerical drift of the total energy, of which a hot molecule, or one with atoms that weren't kicked, is charged only its rise's share. The binding comes from the slab and the fragment calculated apart, each neutral and as it stands. Kicks are tried until one that takes it off and one that doesn't lie within 6%. That assumes that a stronger kick never does less, which can fail where the atom runs into others or can take them with it. Where that seemed likely, a weaker kick was tried too.", "limits": "This is one site and one direction, and counts only the first flight. What leaves is taken to be neutral, and the electrons stay in their lowest state that was found. Their total spin is free to change, which a real flight may be too quick for, and would then cost more. There are no vibrations, which would spread the threshold, and no spin–orbit coupling, which would lower it for a heavy open-shell atom. It isn't the ion energy at which sputtering begins, since an ion passes on only part of its energy, and that has to be turned outwards.", "check_against_measurements": "Three thresholds in r²SCAN were checked against electron-beam damage. A threshold's largest part is the energy to free an atom, which was checked by 24 elements' cohesive energies, without zero-point or spin–orbit terms. In r²SCAN those are a mean of 0.36 eV (6%) off, and the differences between elements 0.51 eV (25%), of which 94% have the right sign. Those differences miss the mark of 20% that was set beforehand. The three thresholds meet theirs, which counts as a pass for a compound's bare sheet, though only one of them is such a sheet.", "slab": "W₁₆S₃₂, over 139 Å². The sheet has the bulk crystal's lattice, and hangs free. Its lattice is r²SCAN+rVV10's, from our DFT code. Its free atoms were relaxed in r²SCAN in VASP, to a largest force of 0.02 eV/Å.", "threshold_in_r²SCAN": {"eV": 6.44, "between_eV": [6.269, 6.614], "found": "as the middle of those two kicks, to within 2.7%", "the_S_leaves_just_above_it_as": "S", "ratio_to_the_frozen_removal_energy": 1.03}, "the_kicked_atoms": {"about": "In r²SCAN, before the kick. Bonds are judged by distance, up to 1.25 times the covalent radii's sum, but none is counted between a compound's cations, and only one for an H on a non-metal. Bader's charges scatter by about 0.1 e between like atoms.", "kicked_mass_Da": 32.1, "depth_of_the_S_under_the_highest_atom_Å": 0.0, "bonds_to_the_rest_Å": {"S–W": [2.4, 2.4, 2.4]}, "Bader_charges_e": {"the_kicked_S": -0.63, "mean_of_the_atoms_that_hold_it": {"W": 1.25}}, "the_slab's_gap_on_these_k_points_eV": 2.55}, "frozen_removal_energy": {"about": "The energy to take the kicked atoms far away with every atom frozen, theirs and the slab's, as single points on the r²SCAN structure. The slab and the free atoms are each neutral, and each the lowest that a few starting spins led to. The other methods start from r²SCAN's electronic states, and only rVV10 has long-range dispersion. Nothing relaxes, so it's more than a desorption energy.", "eV": {"r²SCAN": 6.27, "r²SCAN+rVV10": 6.49, "PBEsol": 6.84, "RPBE": 5.58, "HSE06": 6.37}, "the_methods": "agree that it costs energy", "spread_eV": 1.27, "spread_%_of_r²SCAN's": 20.2, "moments_in_r²SCAN_μB": {"free S": 2, "the slab that is left": 0.0}}, "trials_in_r²SCAN": [{"kick_eV": 6.269, "outcome": "the S turned back", "after_fs": 140, "steps_calculated": 49, "highest_rise_Å": 1.83, "gained_by_changes_of_spin_state_eV": 0.05, "drift_of_the_total_energy_%_of_the_kick": -0.1}, {"kick_eV": 6.614, "outcome": "S leaves", "after_fs": 273, "steps_calculated": 77, "highest_rise_Å": 3.76, "kinetic_energy_along_the_normal_eV": 0.06, "binding_that_remains_eV": 0.06, "spare_eV": 0.01, "gained_by_changes_of_spin_state_eV": 0.06, "drift_of_the_total_energy_%_of_the_kick": -0.2}, {"kick_eV": 6.978, "outcome": "S leaves", "after_fs": 161, "steps_calculated": 51, "highest_rise_Å": 3.66, "kinetic_energy_along_the_normal_eV": 0.4, "binding_that_remains_eV": 0.06, "spare_eV": 0.34, "gained_by_changes_of_spin_state_eV": 0.07, "drift_of_the_total_energy_%_of_the_kick": 0.1}, {"kick_eV": 10.02, "outcome": "S leaves", "after_fs": 75, "steps_calculated": 48, "highest_rise_Å": 3.6, "kinetic_energy_along_the_normal_eV": 2.92, "binding_that_remains_eV": 0.06, "spare_eV": 2.85, "gained_by_changes_of_spin_state_eV": 0.06, "drift_of_the_total_energy_%_of_the_kick": 0.1}], "the_slowest_flight_that_left": {"about": "In r²SCAN, after the kick of 6.614 eV. The rise, the kinetic energy and the pull are along the normal, for the centre of mass of the kicked atoms with any ligands that hung on them, less any that have broken away. Their moment is that within the PAW spheres, which hold only part of it.", "columns": ["fs", "rise_Å", "kinetic_energy_eV", "the_cell's_potential_energy_eV", "pull_back_eV_per_Å", "moment_μB"], "rows": [[10.34, 0.56, 3.85, 1.82, 4.3, 0.0], [21.75, 1.02, 1.91, 4.04, 3.74, 0.0], [43.32, 1.54, 0.45, 5.78, 1.53, 0.18], [77.3, 2.02, 0.25, 6.1, 0.22, 0.98], [124.01, 2.54, 0.18, 6.2, 0.1, 1.07], [174.97, 3.04, 0.13, 6.13, 0.11, 1.1], [234.42, 3.51, 0.08, 6.08, 0.11, 1.12]], "hardest_pull_eV_per_Å": 4.34, "at_a_rise_of_Å": 0.63, "as_S_comes_clear": {"angle_from_the_normal_deg": 46, "kinetic_energy_of_its_sideways_motion_eV": 0.06, "kinetic_energy_of_the_slab_eV": 0.29, "largest_move_of_an_atom_of_the_slab_Å": 0.23}}, "least_energy_of_a_particle_that_could_give_the_kick": {"about": "By the kinematics of one elastic head-on collision, from the r²SCAN threshold. They hold only for one direct hit from behind the atom, as by an electron that has crossed a thin foil, and aren't thresholds for a plasma's ions.", "an_ion_eV": {"He": 16.3, "Ne": 6.79, "Ar": 6.52, "Kr": 8.05, "Xe": 10.2}, "an_electron_keV": 86.8}, "tests_of_the_method": {"The frozen removal energy in r²SCAN on a shifted 2×2 mesh": {"eV": 6.19, "difference_eV": -0.08, "difference_%": -1.3}, "The frozen removal energy in r²SCAN with harder or semicore PAW files at 600 eV": {"eV": 6.29, "difference_eV": 0.02, "difference_%": 0.3}}, "structure": {"about": "In Å, with atoms counted from 0.", "cell": [[12.682, 0.0, 0.0], [-6.341, 10.983, 0.0], [0.0, 0.0, 17.1]], "symbols": ["S", "S", "S", "S", "S", "S", "S", "S", "S", "S", "S", "S", "S", "S", "S", "S", "W", "W", "W", "W", "W", "W", "W", "W", "W", "W", "W", "W", "W", "W", "W", "W", "S", "S", "S", "S", "S", "S", "S", "S", "S", "S", "S", "S", "S", "S", "S", "S"], "positions": [[1.586, 0.916, 2.009], [0.001, 3.664, 2.012], [-1.583, 6.409, 2.014], [-3.168, 9.154, 2.012], [4.759, 0.917, 2.012], [3.172, 3.664, 2.012], [1.587, 6.409, 2.014], [0.003, 9.155, 2.014], [7.929, 0.917, 2.014], [6.344, 3.663, 2.014], [4.758, 6.409, 2.014], [3.172, 9.154, 2.014], [11.097, 0.916, 2.012], [9.513, 3.663, 2.014], [7.929, 6.408, 2.014], [6.342, 9.153, 2.012], [0.002, 1.832, 3.568], [-1.584, 4.579, 3.571], [-3.169, 7.325, 3.571], [-4.754, 10.07, 3.568], [3.171, 1.832, 3.567], [1.587, 4.578, 3.57], [0.002, 7.324, 3.571], [-1.583, 10.07, 3.57], [6.343, 1.833, 3.57], [4.758, 4.578, 3.571], [3.172, 7.324, 3.571], [1.587, 10.07, 3.571], [9.514, 1.833, 3.571], [7.928, 4.578, 3.572], [6.343, 7.324, 3.571], [4.758, 10.07, 3.57], [1.586, 0.917, 5.124], [0.002, 3.661, 5.126], [-1.583, 6.409, 5.128], [-3.169, 9.156, 5.126], [4.756, 0.918, 5.126], [3.171, 3.661, 5.126], [1.587, 6.408, 5.128], [0.002, 9.155, 5.128], [7.928, 0.918, 5.128], [6.342, 3.663, 5.128], [4.758, 6.408, 5.128], [3.173, 9.155, 5.128], [11.1, 0.917, 5.126], [9.514, 3.663, 5.128], [7.929, 6.409, 5.128], [6.344, 9.155, 5.126]], "held_atoms": [], "kicked_atoms": [32], "direction_of_the_kick": [-0.093, 0.412, 0.906], "moves_of_over_0.2_Å_by_the_end_of_the_trial_at_6.614_eV": {"W 29": [0.0, 0.05, 0.22], "S 32": [-1.04, 1.9, 3.76]}}, "run_times": ["r²SCAN relaxation in VASP (48 atoms): 266 s on 16 vCPUs (Intel Xeon).", "single point in VASP (r²SCAN), 9 runs (47 to 48 atoms): 64 to 440 s each on 16 vCPUs (AMD EPYC, Intel Xeon).", "single points of a free atom or molecule in VASP, in several spin states (r²SCAN), 2 runs (1 atoms): 97 to 117 s each on 16 vCPUs (AMD EPYC, Intel Xeon).", "a leg of a r²SCAN trajectory in VASP, 5 runs (48 atoms): 1,622 to 4,574 s each on 16 vCPUs (AMD EPYC).", "single points in VASP (r²SCAN, r²SCAN+rVV10, PBEsol, RPBE), 2 runs (47 to 48 atoms): 83 to 130 s each on 16 vCPUs (AMD EPYC, Intel Xeon).", "single points of a free atom or molecule in VASP, in several spin states (r²SCAN, r²SCAN+rVV10, PBEsol, RPBE) (1 atoms): 101 s on 16 vCPUs (AMD EPYC).", "r²SCAN single point in VASP, with Bader's charges by critic2 (48 atoms): 97 s on 16 vCPUs (AMD EPYC).", "single points in VASP (r²SCAN, HSE06), 2 runs (47 to 48 atoms): 224 to 231 s each on 16 vCPUs (AMD EPYC, Intel Xeon).", "single points of a free atom or molecule in VASP, in several spin states (r²SCAN, HSE06) (1 atoms): 87 s on 16 vCPUs (AMD EPYC)."]}